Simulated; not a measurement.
{"formula": "ZrPtCu4", "space_group": "F-43m", "property": "phonon-limited electrical resistivity", "method": {"name": "Harmonic phonons and their coupling to the electrons by linear response in r²SCAN, without spin–orbit coupling, and then the Boltzmann equation, whose result our own script scales to the converged plasma energy", "program": "dft", "known_error": "In our tests it gave 0.35 to 1.6 times the measured resistivities of 37 compounds, and typically 0.85 times."}, "notes": ["Its metals are perfectly ordered here, and a real alloy of them may not be. The resistivity is the ordered model's. Scattering by disorder is left out, and can far outweigh the phonons', so the disordered alloy's may be many times higher.", "The mesh of phonons stands for a supercell 12 Å wide. The electrons' smearing of 0.4 eV, with which the phonons were calculated, can hide a weak charge-density wave. For the sums over the Fermi surface, the phonons and their coupling were interpolated onto a much denser mesh.", "The wire is a square one along an edge of the cubic cell, whose walls scatter every electron diffusely. Wires in other directions may differ: in our two tests on cubic metals, they gave up to 7% more in NiAl, and about twice as much in ReO₃.", "Spin–orbit coupling is left out, which may matter with Pt.", "In our tests on 20 superconductors, λ in r²SCAN was typically 1.5 times the value inferred from experiment."], "caution": "Some of these results are doubtful; see the notes after them.", "structure": {"cell": {"a": 6.852}, "sites": [["Zr", "4a", 0, 0, 0], ["Pt", "4c", 0.25, 0.25, 0.25], ["Cu", "16e", 0.6244, 0.6244, 0.6244]], "relaxed_in": "r²SCAN", "starting_structure": "a calculated one, made by putting other elements into a structure from the Materials Project or the Crystallography Open Database and relaxing it with the learned potential PET-OMat"}, "values": {"resistivity_300K_microohm_cm": 21, "resistivity_rise_300K_percent_per_K": 0.36, "resistivity_77K_microohm_cm": 3.6, "resistivity_of_8nm_wire_along_best_of_three_axes_300K_microohm_cm": 55, "current_weighted_mean_free_path_300K_nm": 16, "drude_lifetime_300K_fs": 34, "electronic_thermal_conductivity_by_wiedemann_franz_300K_W_per_m_K": 35, "plasma_energy_eV": 2.6, "root_mean_square_fermi_speed_1e6_m_per_s": 0.41, "states_of_both_spins_at_fermi_level_per_eV_per_atom": 0.21, "electron_phonon_coupling_lambda": 0.13, "transport_electron_phonon_coupling": 0.13, "phonon_energy_below_which_half_of_the_transport_coupling_lies_meV": 14, "phonon_energy_below_which_half_of_the_resistivity_at_77K_lies_meV": 13}, "ground_state": {"method": "r²SCAN", "program": "dft", "energy_above_hull_meV_per_atom": 0, "magnetic_order": "none"}, "notes_on_the_results": {"notes": ["The ground state is a semimetal, whose bands overlap by under 0.5 eV, so the values depend strongly on where the functional puts the bands' edges. Two such crystals that we compared with measurements got only about a third of their measured resistivities.", "The density of states is averaged over much less than 0.1 eV, and a mean over that range differs from it.", "In μΩ cm, the resistivity is 1207 times the transport coupling, λ_tr, over the square of the plasma energy in eV, times 0.96 for how fully 300 K excites the phonons, and times 0.93 for the rest: the current favours the states that scatter least, and the bands change within kT of the Fermi level. The rise with temperature and the value at 77 K are by Ziman's formula, which at 77 K lay 10 to 80% above the full Boltzmann equation in our tests.", "The mean free path isn't scaled to the converged plasma energy, and its convergence with the mesh for the Fermi surface wasn't checked. With an eighth of the points on the mesh for the Fermi surface, the resistivity comes out 1% lower, and the wire's differs by under 1%. The full mesh's density of states is within 3% of the converged one. The phonons' own mesh wasn't refined. At q = (0.5, 0.5, 0.5) in the reciprocal axes of the cell that is given, where a distortion would double the primitive cell, the phonons are merely interpolated, so an instability there could be missed."]}, "run_times": {"this_property": ["r²SCAN single point, 2 runs (6 atoms): 4 s (5×5×5 k-mesh) and 7 s (10×10×10 k-mesh) on 4 vCPUs (Intel Xeon).", "r²SCAN relaxation (6 atoms, 8×8×8 k-mesh, 2 steps): 8 s on 4 vCPUs (Intel Xeon).", "r²SCAN DFPT electron–phonon coupling with its ground state, Boltzmann resistivity and Eliashberg equations (6 atoms, 432 k-points, 16-point q-mesh, 8,192-point fine k- and q-mesh): 23 min on 16 vCPUs (Intel Xeon).", "Together these used 6.2 vCPU-hours."]}}